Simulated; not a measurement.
{"formula": "Zr3Cu2Ga4", "space_group": "C2/m", "property": "orbital make-up of the electronic states", "method": {"name": "r²SCAN, with Löwdin's projections of the states", "program": "our DFT code", "known_error": "In our tests on 61 crystals, our DFT code and VASP agreed within 0.05 eV on a centre and 1 point on a share nine times in ten, but another choice of orbitals often changes a share by 10 to 60% of itself, and typically moves a centre by 0.1 eV, or by 0.3 for an early metal's d and 0.7 for a metal's p."}, "notes": ["Our DFT code projects the states on free atoms' orbitals, made orthogonal by Löwdin's method, and our own script averages over energy, so counts and shares are approximate.", "A shell's centre is the mean energy of the middle 80% of its filled states, over all its element's atoms, and its marks are the means around their 10% and 90% points. Its count includes its share of the bonds, so a formally empty shell has one too.", "Energies are from the Fermi level, and states are counted down to −12 eV, or −17 for Zr 4d, Ga 4s and Ga 4p. A shell may have gaps between its marks, so its centre is a mean and needn't be a level. Weight in a distant band can pull a mark far out, and the centre too.", "Densities of states are of both spins, and are converged to about 5%, except beside narrow peaks and in dips. Those at the Fermi level are averaged over about 0.1 eV, so beside a steep edge they take in its tail.", "The rest of the states lies in shells that aren't named, such as most elements' outer s, or in no orbital, as between the atoms. Most metals' empty p shells aren't projected on, so their neighbours' counts and shares take in part of that weight."], "values": {"filled_shells": {"Zr 4d": {"electrons_per_atom": 3.1, "centre_eV": -1.97, "lower_mark_eV": -5.9, "upper_mark_eV": -0.3}, "Cu 3d": {"electrons_per_atom": 9.6, "centre_eV": -3.41, "lower_mark_eV": -4.1, "upper_mark_eV": -2.4}, "Ga 4s": {"electrons_per_atom": 1.1, "centre_eV": -6.98, "lower_mark_eV": -9.1, "upper_mark_eV": -2.9}, "Ga 4p": {"electrons_per_atom": 2.5, "centre_eV": -2.83, "lower_mark_eV": -6.7, "upper_mark_eV": -0.7}}, "states_at_the_fermi_level_per_eV_per_atom": 0.38, "mean_states_per_eV_per_atom_in_ranges_from_the_fermi_level": {"−1.5 to 0 eV": 0.67, "−0.3 to 0 eV": 0.49, "0 to 0.3 eV": 0.32, "0 to 1.5 eV": 0.36}, "shares_at_the_fermi_level_percent": {"Zr 4d": 67, "Ga 4p": 21, "Cu 3d": 7, "Ga 4s": 1, "the rest": 4}, "states_at_the_fermi_level_per_eV_per_atom_of_its_element": {"Zr 4d": 0.76, "Cu 3d": 0.12, "Ga 4s": 0.008, "Ga 4p": 0.18}}, "structure": {"cell": {"a": 9.836, "b": 4.181, "c": 7.958, "beta": 112.47}, "sites": [["Zr", "2a", 0, 0, 0], ["Zr", "4i", 0.3509, 0, 0.3225], ["Cu", "4i", 0.3504, 0, 0.6821], ["Ga", "4i", 0.0775, 0, 0.4003], ["Ga", "4i", 0.2858, 0, 0.9403]], "relaxed_in": "r²SCAN", "starting_structure": "a calculated one from the Alexandria database"}, "ground_state": {"method": "r²SCAN", "program": "our DFT code", "energy_above_hull_meV_per_atom": 3, "magnetic_order": "none"}, "notes_on_the_results": {"notes": ["Within 1.5 eV of the Fermi level the density of states, per eV and atom and averaged over about 0.1 eV, is highest (0.86) at −1.35 eV. It stays above half of that from −2.48 to −0.08 eV, which reaches beyond those 1.5 eV. Within 1.5 eV of the Fermi level it is lowest (0.25) at +0.80 eV."]}, "run_times": {"this_property": ["Our DFT code, r²SCAN single point with density of states (9 atoms, 10×10×10 k-mesh, 18×18×18 k-mesh for the density of states): 1.7 min on 16 vCPUs (AMD EPYC)."]}}